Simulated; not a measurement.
{"material": "amorphous SiO₂/largely crystalline HfO₂ with an oxide layer of Ca", "family": "dipole layers between amorphous silica and largely crystalline hafnia", "design": {"dopant": "Ca", "codopant": null, "share": 50}, "added_cations_1e14_per_cm2": {"Ca": 7.26}, "method": "Learned potentials made this structure. NEP89 quenched the two films, and PET-MAD relaxed them, and then, with every mass set to 25 u, melted the middle of the stack at 5000 K, held it at 3200 K for 4.5 ps, cooled it to 1400 K in 9 ps and then to 100 K, and relaxed it. r²SCAN at 500 eV (PAW, Γ point, dipole correction) then relaxed it for up to 12 steps, towards 0.12 eV/Å. Atoms tagged 0 stayed where the potentials put them, and those tagged 2 moved as one body. The undoped stacks' and crystalline oxides' values were calculated beforehand in the DFT code, with the same PAW files. A threshold shift is the vacuum step of a blank, which is the same stack with a layer of HfO₂, less this stack's.", "check_against_measurements": "This method missed its check: for six elements, differences between mean shifts were 0.32 V off, where 0.25 was allowed and predicting no change gives 0.44. That supports a large change's direction, and not its size. The other quantities are unchecked. No measured shift was compared for Ca.", "limits": "There is no silicon channel, gate metal or fixed charge, and the layer was put at the interface by hand. The potentials have no explicit long-range electrostatics. PET-MAD's energies favour large dipoles more than r²SCAN's do, so it probably exaggerates differences between layers. The slab's free faces can set its gap. The melt's height is fixed by an assumed volume for each oxide, which the added thickness mostly repeats.", "note": "This is one small glass. Its step scatters from glass to glass by 0.6 to 1.2 V, depending on the layer, so only the mean of many is a prediction. A state's shares are as the DFT code divides it among the atoms, and another division would give other shares.", "zero_of_the_shifts": "The blank only adds HfO₂ to HfO₂, which should shift nothing, yet its vacuum step lies 0.26 ± 0.05 V from that of the stack with no layer, for an unknown cause. So the zero of these shifts is unsure by about that much, and those from the blank were mostly more negative than the measured ones.", "threshold_shift_of_all_cells_V": {"mean": -0.842, "standard_error": 0.079, "cells": 128, "mean_from_the_stack_with_no_layer": -0.578}, "r2SCAN": {"vacuum_step_hafnia_less_silica_eV": -0.533, "slab_gap_eV": 4.108, "highest_filled_state_shares": {"Si": 0.01, "O": 0.9, "Hf": 0.0, "Ca": 0.09}, "lowest_empty_state_shares": {"Si": 0.0, "O": 0.42, "Hf": 0.58, "Ca": 0.0}, "threshold_shift_V": -1.38, "largest_force_left_eV_per_angstrom": 0.098, "dopants": {"Ca": {"effective_coordination_number": 4.58, "oxygen_bond_angstrom": 2.319, "share_of_its_oxygens_on_Si": 0.62, "share_of_its_oxygens_on_Hf": 0.47}}, "Si_O_Si_bridges": 41, "oxygens_on_one_Si": 14, "O_O_bonds": 0}, "structure_from_the_learned_potentials": {"cell_angstrom": [10.5, 10.5, 29.0], "elements": "Si Si O O O O Si Si O Si Si Si O O Si O O O O O Si Si Si O Si Si O O Si Si O Si O O O O O Si Si O O O O O O O O O O O Si O Si O O O Si O O O Si O O O O O O O O Si Si O O O O O O O O Hf Hf O Hf Hf O O Hf O O Hf Hf O O O Hf O O O O O O O Hf O O Hf Hf Hf Hf O O Hf Hf O O O Hf Hf O O O O O O Hf O O Hf Hf O O O O Hf O O Hf O O O Hf O Hf O Ca O Ca O Ca Ca Ca O O O Ca O O Ca O Ca", "tags": "0101000101110111110101010110000011101111000110111011010110100001100110101222221122222221122112121212111111122221122122211121221212122111112211111111111111111111", "positions_angstrom": [[0.085, 1.847, 6.569], [0.995, 8.087, 9.577], [5.733, 1.923, 9.231], [2.96, 8.234, 12.878], [9.48, 2.924, 5.938], [9.494, 8.159, 6.509], [8.336, 3.964, 6.564], [1.54, 8.918, 12.6], [6.788, 7.422, 6.279], [2.874, 3.247, 11.464], [6.953, 1.143, 9.944], [7.858, 1.061, 12.759], [6.843, 3.628, 5.99], [0.215, 8.254, 13.239], [5.396, 9.348, 10.809], [1.539, 3.597, 14.081], [1.155, 6.097, 14.195], [8.297, 10.053, 12.224], [8.656, 5.58, 6.46], [8.045, 7.835, 13.773], [0.212, 9.227, 6.86], [9.086, 4.356, 11.687], [4.4, 2.756, 8.836], [8.365, 5.419, 10.657], [8.275, 7.118, 6.941], [8.818, 6.824, 9.959], [1.184, 8.939, 10.936], [4.267, 8.167, 5.497], [3.259, 9.254, 6.248], [3.869, 7.798, 8.616], [1.657, 8.867, 6.136], [5.261, 3.991, 6.251], [8.292, 4.041, 13.076], [3.711, 2.663, 12.774], [2.567, 4.852, 12.046], [4.216, 2.88, 5.626], [6.64, 0.967, 13.762], [8.229, 4.103, 14.787], [5.253, 4.972, 14.979], [3.82, 3.47, 10.163], [1.594, 2.156, 6.02], [10.28, 0.24, 6.373], [2.362, 7.375, 9.044], [4.764, 8.01, 9.97], [6.128, 8.484, 12.085], [8.092, 7.309, 8.561], [8.401, 1.344, 9.208], [1.579, 2.45, 11.165], [7.217, 1.765, 11.408], [3.715, 9.208, 7.818], [3.046, 2.866, 14.26], [8.491, 7.908, 11.063], [5.203, 6.975, 6.176], [2.836, 1.514, 15.022], [8.313, 3.641, 8.145], [8.887, 2.869, 15.682], [7.787, 8.545, 12.346], [0.012, 2.103, 8.17], [10.424, 6.869, 9.679], [4.516, 6.73, 7.616], [3.172, 1.799, 6.297], [5.078, 5.465, 5.551], [3.427, 1.845, 7.908], [10.485, 4.979, 12.174], [9.53, 3.204, 10.569], [3.462, 0.288, 5.74], [4.916, 3.97, 7.863], [3.92, 3.991, 15.086], [6.575, 10.046, 9.922], [9.313, 2.744, 9.038], [1.28, 4.944, 13.102], [0.502, 9.185, 8.478], [9.352, 1.544, 13.157], [4.327, 4.286, 21.69], [1.851, 2.531, 23.448], [4.66, 6.036, 23.502], [9.91, 2.529, 23.502], [1.851, 6.034, 23.448], [9.705, 9.271, 15.752], [9.431, 5.956, 17.981], [3.217, 9.533, 21.975], [7.1, 9.535, 23.446], [5.805, 7.782, 23.076], [0.553, 4.278, 23.077], [4.327, 0.784, 21.691], [1.799, 7.784, 21.489], [0.552, 7.78, 23.076], [3.092, 7.552, 17.782], [8.052, 0.735, 17.69], [0.556, 0.779, 23.077], [8.468, 9.532, 21.974], [6.594, 4.041, 15.118], [5.79, 6.272, 19.248], [9.58, 0.781, 21.69], [4.178, 2.525, 18.383], [7.05, 7.78, 21.489], [5.172, 9.669, 15.5], [1.851, 9.531, 23.448], [0.503, 9.28, 18.858], [7.101, 6.035, 23.449], [5.366, 4.117, 17.956], [2.834, 9.544, 19.854], [6.821, 4.25, 19.383], [8.311, 7.782, 17.792], [5.635, 2.478, 19.839], [1.853, 7.786, 19.357], [1.462, 4.244, 19.393], [3.216, 6.036, 21.975], [5.802, 0.782, 23.077], [4.659, 9.532, 23.501], [7.097, 2.531, 23.446], [9.891, 7.391, 14.801], [9.404, 9.656, 17.67], [9.91, 6.03, 23.499], [1.8, 4.283, 21.492], [0.151, 4.218, 17.668], [8.466, 2.529, 21.976], [8.467, 6.03, 21.974], [4.657, 2.536, 23.503], [0.162, 6.859, 16.644], [2.86, 2.613, 19.911], [0.476, 6.146, 19.324], [9.577, 4.278, 21.691], [8.171, 2.506, 19.678], [3.217, 2.535, 21.974], [7.049, 0.782, 21.49], [0.072, 0.918, 17.475], [5.802, 4.284, 23.078], [9.371, 2.578, 17.914], [7.047, 4.284, 21.492], [8.262, 6.016, 19.839], [1.8, 0.785, 21.49], [9.578, 7.781, 21.687], [7.076, 7.881, 19.422], [8.288, 9.604, 19.807], [2.999, 5.97, 19.862], [6.75, 0.735, 19.331], [2.836, 4.292, 17.857], [4.328, 7.784, 21.688], [9.91, 9.53, 23.501], [1.481, 0.714, 19.245], [8.128, 4.344, 17.87], [4.23, 5.875, 18.091], [5.815, 9.37, 19.076], [0.337, 0.927, 14.825], [1.516, 10.473, 13.049], [4.153, 6.652, 11.984], [5.045, 6.082, 16.19], [4.144, 9.707, 17.479], [6.613, 1.042, 15.858], [4.057, 0.051, 13.555], [2.808, 1.029, 17.89], [0.355, 2.49, 19.463], [4.338, 10.348, 11.345], [0.166, 0.853, 11.4], [8.864, 5.55, 15.218], [5.282, 5.892, 13.672], [1.532, 5.066, 16.105], [5.45, 1.124, 17.749], [5.994, 7.804, 14.848]]}, "structure_after_r2SCAN": {"cell_angstrom": [10.5, 10.5, 29.0], "elements": "Si Si O O O O Si Si O Si Si Si O O Si O O O O O Si Si Si O Si Si O O Si Si O Si O O O O O Si Si O O O O O O O O O O O Si O Si O O O Si O O O Si O O O O O O O O Si Si O O O O O O O O Hf Hf O Hf Hf O O Hf O O Hf Hf O O O Hf O O O O O O O Hf O O Hf Hf Hf Hf O O Hf Hf O O O Hf Hf O O O O O O Hf O O Hf Hf O O O O Hf O O Hf O O O Hf O Hf O Ca O Ca O Ca Ca Ca O O O Ca O O Ca O Ca", "tags": "0101000101110111110101010110000011101111000110111011010110100001100110101222221122222221122112121212111111122221122122211121221212122111112211111111111111111111", "positions_angstrom": [[0.085, 1.847, 6.569], [0.988, 8.081, 9.562], [5.733, 1.923, 9.231], [2.957, 8.234, 12.839], [9.48, 2.924, 5.938], [9.494, 8.159, 6.509], [8.336, 3.964, 6.564], [1.549, 8.942, 12.563], [6.788, 7.422, 6.279], [2.817, 3.294, 11.39], [6.963, 1.15, 9.912], [7.909, 1.082, 12.676], [6.843, 3.628, 5.99], [0.181, 8.356, 13.182], [5.377, 9.393, 10.763], [1.475, 3.683, 13.993], [1.099, 6.196, 14.06], [8.361, 10.089, 12.097], [8.656, 5.58, 6.46], [7.967, 7.929, 13.737], [0.212, 9.227, 6.86], [9.038, 4.369, 11.63], [4.4, 2.756, 8.836], [8.319, 5.398, 10.57], [8.275, 7.118, 6.941], [8.813, 6.816, 9.943], [1.196, 8.937, 10.906], [4.267, 8.167, 5.497], [3.259, 9.254, 6.248], [3.869, 7.798, 8.616], [1.657, 8.867, 6.136], [5.261, 3.991, 6.251], [8.238, 4.071, 13.01], [3.639, 2.728, 12.708], [2.484, 4.898, 11.939], [4.216, 2.88, 5.626], [6.682, 0.916, 13.65], [8.169, 4.174, 14.704], [5.2, 5.064, 14.848], [3.813, 3.507, 10.132], [1.594, 2.156, 6.02], [10.28, 0.24, 6.373], [2.362, 7.375, 9.044], [4.771, 8.024, 9.954], [6.118, 8.584, 12.052], [8.092, 7.309, 8.561], [8.408, 1.339, 9.176], [1.547, 2.476, 11.051], [7.238, 1.807, 11.356], [3.715, 9.208, 7.818], [2.977, 2.959, 14.193], [8.477, 7.869, 11.067], [5.203, 6.975, 6.176], [2.784, 1.607, 14.954], [8.313, 3.641, 8.145], [8.799, 2.918, 15.56], [7.776, 8.612, 12.288], [0.012, 2.103, 8.17], [10.421, 6.863, 9.668], [4.516, 6.73, 7.616], [3.172, 1.799, 6.297], [5.078, 5.465, 5.551], [3.427, 1.845, 7.908], [10.414, 5.046, 12.095], [9.524, 3.204, 10.558], [3.462, 0.288, 5.74], [4.916, 3.97, 7.863], [3.869, 4.085, 14.978], [6.578, 10.058, 9.882], [9.313, 2.744, 9.038], [1.212, 5.013, 13.01], [0.502, 9.185, 8.478], [9.39, 1.586, 13.069], [4.172, 4.376, 21.472], [1.695, 2.62, 23.23], [4.504, 6.125, 23.284], [9.754, 2.618, 23.285], [1.696, 6.123, 23.231], [9.621, 9.385, 15.609], [9.277, 6.033, 17.794], [3.062, 9.622, 21.757], [6.944, 9.624, 23.229], [5.649, 7.871, 22.859], [0.398, 4.368, 22.86], [4.172, 0.873, 21.473], [1.644, 7.873, 21.272], [0.397, 7.869, 22.858], [2.944, 7.622, 17.55], [7.906, 0.82, 17.505], [0.4, 0.868, 22.86], [8.312, 9.621, 21.757], [6.534, 4.13, 15.007], [5.647, 6.35, 19.06], [9.424, 0.87, 21.472], [4.025, 2.618, 18.181], [6.894, 7.869, 21.272], [5.026, 9.794, 15.331], [1.695, 9.62, 23.23], [0.347, 9.362, 18.695], [6.946, 6.124, 23.232], [5.22, 4.209, 17.747], [2.692, 9.618, 19.626], [6.665, 4.338, 19.175], [8.159, 7.862, 17.571], [5.472, 2.572, 19.638], [1.701, 7.862, 19.134], [1.313, 4.329, 19.195], [3.061, 6.125, 21.757], [5.647, 0.871, 22.86], [4.504, 9.621, 23.284], [6.942, 2.62, 23.229], [9.808, 7.507, 14.712], [9.256, 9.739, 17.524], [9.755, 6.119, 23.282], [1.644, 4.372, 21.274], [0.006, 4.309, 17.484], [8.311, 2.618, 21.758], [8.312, 6.12, 21.757], [4.502, 2.625, 23.285], [0.078, 7.002, 16.54], [2.708, 2.704, 19.701], [0.332, 6.223, 19.137], [9.422, 4.367, 21.473], [8.012, 2.586, 19.484], [3.062, 2.624, 21.757], [6.894, 0.871, 21.273], [-0.064, 0.99, 17.311], [5.647, 4.373, 22.861], [9.235, 2.658, 17.745], [6.892, 4.373, 21.274], [8.124, 6.111, 19.618], [1.644, 0.874, 21.272], [9.423, 7.87, 21.47], [6.922, 7.964, 19.208], [8.141, 9.681, 19.589], [2.866, 6.066, 19.647], [6.591, 0.827, 19.132], [2.698, 4.385, 17.664], [4.173, 7.873, 21.47], [9.754, 9.619, 23.284], [1.337, 0.794, 19.053], [7.979, 4.416, 17.678], [4.095, 5.967, 17.898], [5.672, 9.451, 18.862], [0.293, 0.955, 14.782], [1.556, 10.503, 12.985], [4.074, 6.638, 11.843], [4.984, 6.21, 16.012], [3.982, 9.789, 17.295], [6.467, 1.131, 15.714], [3.962, 0.159, 13.438], [2.652, 1.114, 17.703], [0.205, 2.58, 19.278], [4.292, 10.392, 11.24], [0.196, 0.834, 11.333], [8.835, 5.603, 15.144], [5.235, 5.916, 13.496], [1.413, 5.219, 15.987], [5.29, 1.206, 17.565], [5.786, 7.939, 14.606]]}, "run_times": ["melt and quench of 2 cells with the learned potential PET-MAD, 64 runs (160 atoms): 2,224 to 5,007 s each on 4 vCPUs (AMD EPYC, Intel Xeon).", "r²SCAN relaxation, 128 runs (160 atoms): 94 to 841 s each on 16 vCPUs (AMD EPYC, Intel Xeon).", "HSE06 single point, 4 runs (160 atoms): 440 to 697 s each on 16 vCPUs (AMD EPYC, Intel Xeon)."]}